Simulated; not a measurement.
{"formula": "Y2Au3Sn", "space_group": "Pmm2", "property": "electric field gradients and quadrupole couplings", "method": {"name": "r²SCAN", "program": "dft", "known_error": "These runs use's own PAW data, which differ from the ground state's."}, "notes": ["The gradients are for atoms at rest. Vzz is the tensor's principal value of largest size. A coupling is the size of eQVzz/h, for the isotope's tabulated quadrupole moment Q (Stone, IAEA, INDC(NDS)-0833, 2021). A site's number counts its element's sites in the structure's order.", "Spin–orbit coupling is left out, which can move the gradients at and beside Au and Sn. In our tests it moved some heavy elements' by next to nothing, and Bi's in Bi₂Se₃ by over half."], "caution": "Some of these results are doubtful; see the notes after them.", "values": {"sites": {"Y1": {"Vzz_1e21_V_per_m2": -1.5, "asymmetry": 0.52}, "Y2": {"Vzz_1e21_V_per_m2": 1.48, "asymmetry": 0.69}, "Au1": {"Vzz_1e21_V_per_m2": 45.9, "asymmetry": 0.26, "Vzz_axis": "along a", "isotope": "197Au", "quadrupole_coupling_size_MHz": 607, "highest_NQR_line_MHz": 307}, "Au2": {"Vzz_1e21_V_per_m2": 35.0, "asymmetry": 0.31, "Vzz_axis": "along a", "isotope": "197Au", "quadrupole_coupling_size_MHz": 462, "highest_NQR_line_MHz": 235}, "Au3": {"Vzz_1e21_V_per_m2": 37.3, "asymmetry": 0.26, "Vzz_axis": "along a", "isotope": "197Au", "quadrupole_coupling_size_MHz": 493, "highest_NQR_line_MHz": 249}, "Sn": {"Vzz_1e21_V_per_m2": 16.2, "asymmetry": 0.29}}}, "structure": {"cell": {"a": 3.519, "b": 4.631, "c": 8.266}, "sites": [["Y", "1a", 0, 0, 0], ["Y", "1b", 0, 0.5, 0.4538], ["Au", "1c", 0.5, 0, 0.3114], ["Au", "1c", 0.5, 0, 0.6398], ["Au", "1d", 0.5, 0.5, 0.1353], ["Sn", "1d", 0.5, 0.5, 0.8043]], "relaxed_in": "r²SCAN", "starting_structure": "a guess, made by putting other elements into a known structure and scaling its cell"}, "ground_state": {"method": "r²SCAN", "program": "dft", "energy_above_hull_meV_per_atom": 88, "magnetic_order": "none"}, "notes_on_the_results": {"notes": ["By Löwdin's projections in the DFT code, Au1's d orbitals hold 9.62 electrons, and dxy + dx²−y² − (dxz + dyz)/2 − dz² is −0.03, with z along the axis of Vzz; Au2's d orbitals hold 9.65 electrons, and dxy + dx²−y² − (dxz + dyz)/2 − dz² is −0.08, with z along the axis of Vzz; Au3's d orbitals hold 9.61 electrons, and dxy + dx²−y² − (dxz + dyz)/2 − dz² is −0.04, with z along the axis of Vzz. These counts move charge from anions to cations, so they compare only between sites with like neighbours, and to about 0.03 electron. A positive imbalance makes Vzz more positive, but uneven p orbitals, which aren't counted, often outweigh it.", "The gradient at Au1, Au2 and Au3 is less sure than the known error says. Those of linear gold(I) were 11 to 38% too small, and those of square-planar gold(III) up to 1.9 mm/s off, most of all where the measured one is near zero.", "At Y1, Y2 and Sn, a coarser mesh of k-points may change the gradient by up to a quarter, or by 0.04 × 10²¹ V/m² where it is small."]}, "run_times": {"this_property": ["r²SCAN single point with electric field gradients (6 atoms, 2,856 k-points): 3.3 min on 4 vCPUs (Intel Xeon).", "r²SCAN single point with electric field gradients on a coarser k-mesh as a check (6 atoms, 1,400 k-points): 2.3 min on 4 vCPUs (Intel Xeon).", "r²SCAN single point (6 atoms, 630 k-points): 45 s on 4 vCPUs (AMD EPYC).", "Together these used 25 vCPU-minutes."]}}